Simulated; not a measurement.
{"formula": "Sn7GeO16", "space_group": "Immm", "property": "pair of antisites", "of": {"defect": "Ge and Sn on each other's sites", "charge": 0}, "method": {"name": "r²SCAN supercell, relaxed in a fixed cell", "program": "dft", "known_error": "It wasn't checked against measurement; in seven tests a larger cell changed it by up to 0.34 eV, and may change it by more where the two atoms aren't neighbours or leave their sites."}, "notes": ["Two nearby atoms of unlike elements, from among Ge and Sn, were exchanged in a supercell of 120 atoms that repeats every 12.3 Å, and all atoms were relaxed in the fixed cell.", "Only the neutral defect was calculated, though in a crystal with a gap a charged one may cost less.", "An element's sites are numbered in the order in which the structure lists them.", "The values leave out spin–orbit coupling.", "The remaining notes are on the crystal's structure and ground state.", "The gap of an oxide of Zn, Cd, In or tetravalent Sn in r²SCAN is often half the real one."], "structure": {"cell": {"a": 6.671, "b": 6.682, "c": 12.634}, "sites": [["Sn", "2a", 0, 0, 0], ["Sn", "4i", 0, 0, 0.2544], ["Sn", "4j", 0.5, 0, 0.1233], ["Sn", "4j", 0.5, 0, 0.3765], ["Ge", "2c", 0.5, 0.5, 0], ["O", "4e", 0.3035, 0, 0], ["O", "4f", 0.2051, 0.5, 0], ["O", "8l", 0, 0.1872, 0.3849], ["O", "8l", 0, 0.1944, 0.1268], ["O", "8m", 0.3064, 0, 0.2491]], "relaxed_in": "r²SCAN", "starting_structure": "an ordered model of a disordered alloy, made by putting other elements into a structure from the Materials Project or the Crystallography Open Database and relaxing it with the learned potential PET-OMat"}, "values": {"energy_to_exchange_two_nearby_atoms_eV": -0.14}, "ground_state": {"method": "r²SCAN", "program": "dft", "energy_above_hull_meV_per_atom": 20, "magnetic_order": "none"}, "notes_on_the_results": {"notes": ["The cheapest pair is Ge–Sn1 (4.72 Å), whose exchange takes −0.14 eV. Since that is below zero, the crystal is lower with some atoms exchanged than in this order.", "The mean distance to the atoms that were nearest to each site goes from 1.93 to 2.06 Å with Sn on Ge's site (6 O) and from 2.05 to 1.92 Å with Ge on Sn1's site (6 O).", "The crystal's gap in r²SCAN is 1.75 eV, and the swap leaves no level deep in it, and no free electrons or holes.", "A learned potential (PET-OMat) gave DFT its first guesses, and found no other low minimum by pushing the atoms around this pair, leaving aside any in which it goes back. Also relaxed: Ge–Sn2 (3.10 Å), 0.01 eV higher; Ge–Sn4 (3.68 Å), 0.03 eV higher; Ge–Sn3 (3.69 Å), 0.04 eV higher."]}, "run_times": {"this_property": ["The learned potential PET-OMat, relaxations of a supercell with an antisite pair (120 atoms, 4 defect positions): 78 s on 16 vCPUs (AMD EPYC).", "r²SCAN relaxation in a fixed cell, 5 runs (120 atoms, 4 k-points): from 24 s to 47 s (both of those: 4 steps) on 16 vCPUs (AMD EPYC), summing to 3.1 min.", "r²SCAN single point, 12 runs (120 atoms): from 44 s to 1.9 min (both of those: 4 k-points, spin-polarised) on 16 vCPUs, summing to 13 min.", "r²SCAN single point, 2 runs (24 atoms): 10 s (20 k-points) and 22 s (80 k-points) on 4 vCPUs (AMD EPYC).", "Together these used 4.7 vCPU-hours.", "Its runs, timed or not, include those on the perfect crystal."]}}